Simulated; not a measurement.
{"formula": "Hf5NbC5", "space_group": "C2/m", "property": "optical response and colour of a metal", "method": {"name": "r²SCAN", "program": "dft", "known_error": "In our tests on 21 metals, its reflectance near 633 nm missed the measured one by 4 percentage points in the median, but by 19 to 28 in copper, TiN and AuAl₂, and in an earlier test by 38 in VN."}, "notes": ["The spectrum is that of independent particles, without local fields or spin–orbit coupling. The free electrons' damping isn't calculated, but taken as 0.1 eV. The transitions between bands are smeared by 0.1 eV, and their lifetimes, which would smooth peaks and dips, are left out.", "A reflectance is a flat surface's at normal incidence, and the colour is that of its mirror reflection in daylight. They and ε are means over polarisations. The film is free-standing and has that mean ε, and the sunlight is AM1.5G. The sphere is far smaller than the wavelength, and a value for a range is a mean over photon energy.", "The lowest plasmon is taken as the first energy at which ε₁ rises through zero with an ε₂ under 2, or under 5 if that zero is sharp. The strongest peak of energy loss can lie far higher. Over 8 eV ε₁ often grazes zero, so the plasmon can be many eV wide, and another zero could have counted. Its energy hasn't been tested against measurement."], "values": {"unscreened_plasma_energy_of_free_electrons_eV": 3.7, "least_unscreened_plasma_energy_over_polarisations_eV": 3.5, "polarisation_of_plasmon_and_onset": "in the direction in which the crystal conducts best", "lowest_plasmon_eV": 21.59, "interband_onset_eV": null, "reflectance_percent": {"450 nm": 42, "550 nm": 46, "633 nm": 49, "650 nm": 49}, "permittivity_at_633_nm": {"ε1": 3.9, "ε2": 18}, "interband_ε2": {"0.5 eV": 39, "0.75 eV": 26, "1 eV": 19, "1.25 eV": 18, "1.5 eV": 17, "2 eV": 17, "3 eV": 12, "5 eV": 9.4}, "colour_CIELAB": {"L*": 74, "a*": 2, "b*": 5, "C*": 5}, "sunlight_absorbed_by_an_opaque_piece_percent": 50, "daylight_through_a_10_nm_film_percent": 29, "width_of_hyperbolic_range_eV": 0.0, "absorption_of_a_small_sphere_in_water_um2_per_um3": {"400 to 700 nm": 15, "700 to 1350 nm": 6.5}, "mean_interband_ε2_from_800_to_2500_nm": 22}, "structure": {"cell": {"a": 10.275, "b": 4.597, "c": 6.526, "beta": 108.44}, "sites": [["Hf", "2a", 0, 0, 0], ["Hf", "4i", 0.3251, 0, 0.1712], ["Hf", "4i", 0.3302, 0, 0.6552], ["Nb", "2c", 0, 0, 0.5], ["C", "2d", 0, 0.5, 0.5], ["C", "4i", 0.1649, 0, 0.8322], ["C", "4i", 0.1668, 0, 0.3342]], "relaxed_in": "r²SCAN", "starting_structure": "a calculated one from the Alexandria database"}, "ground_state": {"method": "r²SCAN", "program": "dft", "energy_above_hull_meV_per_atom": 75, "magnetic_order": "none"}, "notes_on_the_results": {"notes": ["The free electrons' plasma energy is 3.70 eV (3.9 along a, 3.7 perpendicular to the ab plane and 3.5 along b). The plasmon is given for light polarised in the direction in which the crystal conducts best. That polarisation's ε₁ first rises through zero at 1.29 eV, but with an ε₂ of 17 that is too damped to count as a plasmon. The lowest zero that is sharp, or has little loss, is the plasmon at 21.59 eV.", "For light polarised in the direction in which the crystal conducts best, the ε₂ of the transitions between bands is already over 1 at 0.3 eV, the lowest energy that is looked at, so no onset is given. A clear window, in which it stays under 1 just above the plasmon, is looked for only where the plasmon lies under 5 eV.", "At 633 nm, depending on the polarisation, the reflectance runs from 47 to 52%, a contrast of 4 points by the unrounded values.", "The absorption of a small sphere of it in water has no strong, clear peak between 0.5 and 5 eV, but rises to 45 μm² per μm³ by 5 eV. The sphere's plasmon needs ε₁ near −3.5 and a small ε₂.", "From 7.45 eV to 8 eV, the highest that is looked at, ε₁ is negative for one polarisation and positive for another, and that is the widest of several such stretches. But to count as hyperbolic it has to be larger in size than ε₂ in both, and no such range is 0.05 eV wide. Within that stretch it comes nearest at 7.80 eV, where ε is −0.36 + 6.6i at 6° from c and 0.61 + 6.6i nearly perpendicular to the bc plane."]}, "run_times": {"this_property": ["r²SCAN single point with independent-particle optics (11 atoms, 450 k-points, 77 empty bands): 12 min on 16 vCPUs (AMD EPYC)."]}}